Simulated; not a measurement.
{"property": "migration barrier, by several methods", "host": "In2O3", "host_structure": "bixbyite", "defect": "interstitial As", "charge": 3, "unpaired_electrons": 0, "definition": "The highest point of the lowest path that was found on which the guest can travel without end in at least one direction, counted from the defect's lowest form (a form is a relaxed local minimum), at a fixed charge and spin. As for diffusion in equilibrium, the path needn't pass through that form, though a guest that starts there has to get out of it first. The guest may take a host atom's site while that atom stays beside it (within 3.3 Å for the lowest form, unless the path has a lower one, and about 4.7 Å on the way, or 0.3 Å more in the larger cell). It leaves out the energy to form the defect, and any trapping at others. That path is r²SCAN's, for travel in all three dimensions. A rough first look in r²SCAN tried the charges +5, +3, +1 and −1, and set aside −1, for which it had no lowest form that held its carriers. This one was taken as the lowest of the rest over part of the gap. It needn't be the stable one at a given Fermi level.", "in_every_method": "The structures are r²SCAN's, in fixed supercells on the host's r²SCAN lattice, and the other methods' values are at those. A method shares the doubts of those that it builds on. There is no zero-point, thermal or spin–orbit term, and the two functionals have no added dispersion term. The values are for supercells with no spin polarisation, and a state with opposite moments on two parts of the defect can be lower. A charged cell has a uniform background, and no correction, which would nearly cancel in a barrier.", "check_against_measurements": "The only measured barriers of interstitials in oxides were of H, Li and He in TiO₂, SnO₂ and In₂O₃. The methods agreed far better with each other than with those. The search can miss a lower form or path, which no later method would mend, and a measured barrier can include trapping or be along a harder direction.", "methods": [{"method": "r²SCAN", "program": "dft", "how": "Plane-wave PAW DFT, on the host's r²SCAN lattice, with the supercell fixed and all atoms free. Forms were relaxed from many starts and joined by climbing-image elastic bands, in r²SCAN at 420 eV, in 80 sites with one mean-value k-point. The search then went on from its low forms and hops in 320 sites with one mean-value k-point. In all it took 230 relaxations and 170 bands in r²SCAN. r²SCAN's barrier is from single points on the deciding structures, at 520 eV with 2×2×2 k-points. Those runs were made earlier, and aren't among the times below.", "known_error": "It missed 5 measured barriers in oxides by 0.42 eV on average (at worst 1.16 too low).", "barrier_eV": 1.62}, {"method": "HSE06", "program": "dft", "how": "r²SCAN's value, plus the change from r²SCAN to HSE06 in self-consistent single points, in 80 sites at 520 eV with one mean-value k-point.", "known_error": "It missed 5 measured barriers in oxides by 0.44 eV on average (at worst 1.17 too low).", "barrier_eV": 1.66}, {"method": "RPA+ on r²SCAN's orbitals", "program": "dft", "how": "r²SCAN's value, plus the change from r²SCAN to exact exchange with random-phase correlation and a local short-range correction, evaluated once on r²SCAN's orbitals. That is for the whole cell of 80 sites at 500 eV, without the cores' correlation, at the one k-point (½, ½, 0).", "known_error": "It missed 5 measured barriers in oxides by 0.47 eV on average (at worst 1.16 too low). Another k-point moved its change by up to 0.24 eV in a test with a small gap, and by 0.03 or less in four others.", "barrier_eV": 1.63, "each_run_with_its_scf": ["22.3 minutes on 32 vCPUs, with 20 GiB", "20.1 minutes on 32 vCPUs, with 21 GiB"]}, {"method": "RPA+ on HSE06's orbitals", "program": "dft", "how": "HSE06's value, plus the change from HSE06 to exact exchange with random-phase correlation and a local short-range correction, evaluated once on HSE06's orbitals. That is for the whole cell of 80 sites at 500 eV, without the cores' correlation, at the one k-point (½, ½, 0).", "known_error": "It missed 5 measured barriers in oxides by 0.47 eV on average (at worst 1.16 too low). Other k-points moved its change by up to 0.05 eV in five hops in Si and Ge.", "barrier_eV": 1.63, "each_run_with_its_scf": ["24.6 minutes on 32 vCPUs, with 29 GiB", "26.4 minutes on 32 vCPUs, with 29 GiB"]}, {"method": "CCSD(T) embedded in RPA+", "program": "dft", "how": "The value in RPA+ on HSE06's orbitals, plus the change when coupled cluster with singles, doubles and perturbative triples replaces it for 86 electrons on and around 1 As, 1 In and 8 O, in the same cell and at the same k-point. It keeps about 8 to 11 virtual natural orbitals for each occupied one, with an MP2 correction for more. The rest of the crystal stays in RPA+.", "known_error": "It missed 5 measured barriers in oxides by 0.46 eV on average (at worst 1.13 too low). A larger region or more virtual orbitals moved it by up to 0.03 eV in five simple closed-shell hops.", "barrier_eV": 1.64, "each_run_with_its_scf_and_rpa": ["116.5 minutes on 60 vCPUs, with 57 GiB", "66.2 minutes on 60 vCPUs, with 58 GiB"]}], "warnings_in_those_runs": {"correlation_precision": "With these settings, the correlated method runs partly below double precision."}, "structures": {"about": "r²SCAN's places in the smaller cell, in Å, of the atoms near the change, at the minimum and then at the saddle, where like atoms are paired by nearness. The saddle needn't lie beside the minimum, so the arrows needn't show a single hop, and an atom's periodic image may be nearer to the guest than the place that is shown. A star marks CCSD(T)'s region.", "unit_cell_ang": [[10.157, 0.0, 0.0], [0.0, 10.157, 0.0], [0.0, 0.0, 10.157]], "supercell_ang": [[0.0, 10.157, 0.0], [10.157, 0.0, 0.0], [0.0, 0.0, -10.157]], "atoms": ["As* 0.00 0.00 0.00 → 1.32 0.09 0.28", "In* 1.97 -1.61 1.06 → 1.60 -2.14 1.40", "O* 0.18 1.79 -0.16 → 0.57 1.64 -0.03", "O* 2.68 0.14 -0.32 → 2.82 0.60 -0.54", "O* -1.79 -0.16 -0.18 → -2.02 -0.26 -0.32", "O* 0.15 -0.17 1.79 → 0.19 -0.34 2.00", "O* 2.62 -3.09 2.42 → 2.75 -3.27 2.58", "O* 0.32 -2.68 0.14 → 0.18 -2.81 0.11", "O* 3.09 -2.68 -0.39 → 2.96 -2.61 -0.27", "O* 2.98 -0.31 2.45 → 2.73 -0.30 2.03", "O -0.14 -0.31 -2.68 → -0.09 -0.25 -2.62", "In 1.61 1.07 -1.97 → 1.54 1.15 -2.23", "In -1.07 -1.97 -1.61 → -1.08 -1.80 -1.47", "In -1.60 1.60 1.60 → -1.31 1.16 1.23", "In 4.05 1.07 1.07 → 4.18 1.11 1.09", "In 4.04 -4.01 1.06 → 4.11 -4.03 1.01", "In 1.50 1.09 3.26 → 1.43 1.09 3.30", "O 0.35 -4.94 2.44 → 0.37 -4.92 2.42", "In 1.50 -4.06 -1.13 → 1.46 -4.08 -1.17", "O 2.67 2.48 2.03 → 2.71 2.46 2.06", "In 4.01 -1.83 3.62 → 4.05 -1.88 3.62"]}, "run_times": ["r²SCAN single point, in the DFT code, 2 runs (81 atoms): 7 to 11 s each on 16 vCPUs (AMD EPYC).", "HSE06 single point, in the DFT code, 2 runs (81 atoms): 54 to 55 s each on 16 vCPUs (AMD EPYC).", "RPA+ single point on r²SCAN's orbitals, in the DFT code, 2 runs (81 atoms): 1,210 to 1,340 s each on 32 vCPUs (AMD EPYC).", "RPA+ single point on HSE06's orbitals, in the DFT code, 2 runs (81 atoms): 1,480 to 1,583 s each on 32 vCPUs (AMD EPYC).", "CCSD(T) within RPA+ single point on HSE06's orbitals, in the DFT code, 2 runs (81 atoms): 3,976 to 6,989 s each on 60 vCPUs (AMD EPYC, Intel Xeon)."]}